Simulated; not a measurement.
{"reaction": "ScCp2(nPr) → ScCp2 + nPr", "what": "Loss of nPr from bis(cyclopentadienyl)(propyl)scandium as a radical, in the gas", "ligands": {"Cp": "cyclopentadienyl", "nPr": "propyl"}, "about": "Each species is calculated as one uncharged molecule in vacuum, in its lowest form found, whatever its form in a real solid, liquid or vapour. Molecules are chosen to fill series, and some have never been made.", "series": ["Loss of nPr from MCp2(nPr) as a radical, in the gas", "Loss of X from ScCp2X as a radical, in the gas", "Loss of nPr from Sc(nPr)Z2 as a radical, in the gas"], "method": {"program": "The DFT code, in Gaussian basis sets, with all electrons and scalar relativity (X2C).", "structures": "Shapes, conformers and spins were searched with the learned potential OrbMol-v2. The lowest few of each spin were then relaxed in PBE0-D3(BJ), which also gave the harmonic vibrations. That used x2c-TZVPPall on C and H, and the energies' basis on other atoms.", "energies": "Single points on those structures, each with a search for lower electronic states, in x2c-TZVPPall (quadruple zeta from K on) with added diffuse functions, and with no counterpoise correction. Open shells are unrestricted, and so is a singlet where that lowers it. Each species has the spin that is lowest in ωB97M-V, which is the main method. ωB97M(2) is a double hybrid. Its second-order term can fail badly for a partly filled d shell, above all in the first row.", "CCSD(T)": "On restricted Hartree–Fock orbitals, in x2c-TZVPPall, plus MP2's change on going to x2c-QZVPPall with added diffuse functions. Hf to Hg instead have cc-pwCVTZ-PP and cc-pwCVQZ-PP, with core potentials. The valence is correlated, with any shells just under it, and the rest is frozen. It isn't extrapolated to a complete basis.", "thermal_terms": "An ideal gas at 1 bar, of rigid rotors with PBE0-D3(BJ)'s unscaled harmonic vibrations. The entropy of modes under about 100 cm⁻¹ is damped by Grimme's formula. Only one conformer counts, so entropies and free energies of floppy molecules are rough. All the methods share these terms, and the spin–orbit shift.", "charges_and_bond_orders": "Intrinsic charges and spin populations come from the DFT code's own form of intrinsic atomic orbitals, and bond orders are Wiberg–Mayer indices in similar orbitals.", "spin_orbit_coupling": "Only degenerate radicals' first-order lowering is counted, from their PBE0 orbitals, or for a free atom from the DFT code's built-in PBE atom."}, "check_against_measurements": "This reaction counts as unchecked, as the check had too few cases like it. On 30 measured transition metals' bond enthalpies (nearly all to F, Cl or methyl, and none of them to Zr or Hf), ωB97M-V is off by a mean of 18 kJ/mol (4.8%), and passes the marks that were set beforehand.", "check_of_the_search": "Of 139 random reactions that were searched again, with 2.5 times the effort and other random starts, 0 of 263 species and 2 of 32 saddles came out over 4 kJ/mol lower. The largest fall in a barrier was 41 kJ/mol (13%). The reaction enthalpies moved by a mean of 0.1 kJ/mol (0.04%). That leaves out 1 whose repeat hadn't ended.", "products_less_reactants": {"enthalpy_at_298_K_kJ_per_mol": {"ωB97M-V": 249.6, "PBE0-D3(BJ)": 239.0, "r²SCAN-D4": 238.2, "ωB97M(2)": 264.4, "CCSD(T)": 267.0}, "agreement": "The 5 values agree on its sign. They span 29 kJ/mol, or 12% of ωB97M-V's.", "its_parts_kJ_per_mol": {"ωB97M-V electronic energy": 262.8, "spin–orbit shift": -0.6, "PBE0-D3(BJ) zero-point energy": -18.4, "heating to 298 K": 5.7}, "PBE0-D3(BJ)_entropy_at_298_K_J_per_mol_K": 217, "ωB97M-V_Gibbs_energy_at_1_bar_kJ_per_mol": {"298 K": 185, "500 K": 142, "700 K": 100}, "D3(BJ)_dispersion's_part_of_PBE0's_value_kJ_per_mol": 27.8}, "the_broken_bond_in_PBE0-D3(BJ)": {"ligand": "nPr", "distances_Å": {"Sc–C": 2.21}, "bond_order": 0.69, "relaxed_force_constant_N_per_m": 151, "ligand's_intrinsic_charge_e": -0.38, "ligand's_Bader_charge_e": -0.57, "electronic_energy_to_part_the_unrelaxed_fragments_kJ_per_mol": 307, "their_relaxation_afterwards_kJ_per_mol": {"the rest": -18, "the ligand": -36}}, "ceilings_on_the_rate": {"method": "A rough ceiling, as no path was searched: the equilibrium constant, times the rate at which the two products would rejoin if every collision of hard spheres 5 Å across did so, and at most kT/h. A barrier to rejoining, a change of spin or the need to line up makes the real rate lower, perhaps by powers of ten. It's the forward rate alone, in the high-pressure limit, so a small molecule at a reactor's pressure can be far slower, and a surface far faster. The rates aren't checked against measurements, and an error of 10 kJ/mol changes one 8-fold at 300 °C. The methods share their entropies, whose error can be tenfold too, and isn't in the spread.", "200 °C": {"log10_of_the_rate_per_s": {"ωB97M-V": -6.5, "PBE0-D3(BJ)": -5.3, "r²SCAN-D4": -5.2, "ωB97M(2)": -8.1, "CCSD(T)": -8.4}, "spread_across_methods_in_powers_of_ten": 3.2, "in_ωB97M-V": {"set_by": "the products' parting", "ΔH_kJ_per_mol": 249, "log10_of_the_prefactor_of_exp(−ΔH/RT)_per_s": 21.0}}, "300 °C": {"log10_of_the_rate_per_s": {"ωB97M-V": -1.8, "PBE0-D3(BJ)": -0.8, "r²SCAN-D4": -0.7, "ωB97M(2)": -3.1, "CCSD(T)": -3.3}, "spread_across_methods_in_powers_of_ten": 2.6, "in_ωB97M-V": {"set_by": "the products' parting", "ΔH_kJ_per_mol": 249, "log10_of_the_prefactor_of_exp(−ΔH/RT)_per_s": 20.9}}, "400 °C": {"log10_of_the_rate_per_s": {"ωB97M-V": 1.5, "PBE0-D3(BJ)": 2.4, "r²SCAN-D4": 2.4, "ωB97M(2)": 0.4, "CCSD(T)": 0.2}, "spread_across_methods_in_powers_of_ten": 2.2, "in_ωB97M-V": {"set_by": "the products' parting", "ΔH_kJ_per_mol": 248, "log10_of_the_prefactor_of_exp(−ΔH/RT)_per_s": 20.8}}}, "species": [{"species": "ScCp2(nPr)", "name": "bis(cyclopentadienyl)(propyl)scandium", "formula": "C13H17Sc", "spin": "singlet", "starts_relaxed": {"by the learned potential": 32, "by DFT, until clearly higher": 2}, "in_PBE0-D3(BJ)": {"bonds_to_the_centre": [{"ligand": "Cp", "count": 1, "binds": "by 5 of its 5 possible donor atoms", "distances_Å": {"Sc–C": [2.47, 2.472, 2.474, 2.477, 2.479]}, "sum_of_those_bonds'_orders": 1.01, "ligand's_intrinsic_charge_e": -0.43}, {"ligand": "Cp", "count": 1, "binds": "by 5 of its 5 possible donor atoms", "distances_Å": {"Sc–C": [2.462, 2.465, 2.476, 2.484, 2.49]}, "sum_of_those_bonds'_orders": 1.01, "ligand's_intrinsic_charge_e": -0.43}, {"ligand": "nPr", "count": 1, "distances_Å": {"Sc–C": 2.21}, "bond_order": 0.69, "relaxed_force_constant_N_per_m": 151, "ligand's_intrinsic_charge_e": -0.38}], "angles_degrees": {"C–Sc–Cp": [111, 112], "Cp–Sc–Cp": [136]}, "centre's_charge_e": {"intrinsic": 1.24, "Bader": 1.78}, "dipole_moment_D": 0.7, "highest_filled_level_eV": -5.84, "orbital_gap_eV": 4.77, "zero_point_energy_kJ_per_mol": 685.0, "entropy_at_298_K_J_per_mol_K": 492, "strongest_harmonic_infrared_bands_[cm⁻¹,km/mol]": [[804, 318], [808, 67], [1042, 62], [2560, 153], [3043, 38]], "atoms_Å": "Sc 0.000 0.000 0.000; C 2.362 -0.564 -0.452; C 2.375 0.475 0.504; C 1.857 1.636 -0.103; C 1.525 1.314 -1.436; C 1.846 -0.040 -1.654; H 2.700 -1.577 -0.294; H 2.731 0.396 1.521; H 1.738 2.600 0.364; H 1.099 1.990 -2.164; H 1.705 -0.587 -2.573; C -1.097 -2.180 0.418; C -0.532 -2.240 -0.872; C -1.218 -1.317 -1.690; C -2.207 -0.692 -0.904; C -2.133 -1.222 0.396; H -0.797 -2.770 1.271; H 0.281 -2.880 -1.181; H -1.024 -1.129 -2.736; H -2.890 0.078 -1.233; H -2.750 -0.934 1.232; C 0.493 1.425 3.441; C -0.401 0.690 2.455; C -0.928 1.521 1.308; H -0.089 2.182 3.970; H 1.302 1.939 2.919; H 0.937 0.754 4.180; H 0.231 -0.193 2.103; H -1.204 0.175 2.986; H -0.507 2.525 1.310; H -2.014 1.583 1.299"}}, {"species": "ScCp2", "name": "bis(cyclopentadienyl)scandium", "formula": "C10H10Sc", "spin": "doublet", "⟨S²⟩_in_ωB97M-V": 0.751, "starts_relaxed": {"by the learned potential": 32, "by DFT, until clearly higher": 2}, "in_PBE0-D3(BJ)": {"bonds_to_the_centre": [{"ligand": "Cp", "count": 2, "binds": "by 5 of its 5 possible donor atoms", "distances_Å": {"Sc–C": [2.399, 2.401, 2.453, 2.457, 2.49]}, "sum_of_those_bonds'_orders": 1.05, "ligand's_intrinsic_charge_e": -0.58}], "angles_degrees": {"Cp–Sc–Cp": [179]}, "centre's_charge_e": {"intrinsic": 1.16, "Bader": 1.52}, "centre's_intrinsic_spin_population": 0.86, "dipole_moment_D": 0.36, "highest_filled_level_eV": -3.63, "orbital_gap_eV": 2.68, "zero_point_energy_kJ_per_mol": 435.0, "entropy_at_298_K_J_per_mol_K": 422, "strongest_harmonic_infrared_bands_[cm⁻¹,km/mol]": [[394, 21], [748, 80], [790, 176], [1004, 65], [1029, 53]], "atoms_Å": "Sc 0.000 0.000 0.000; C -1.691 0.811 1.496; C -2.271 -0.244 0.739; C -1.635 -1.451 1.122; C -0.672 -1.145 2.106; C -0.701 0.245 2.338; H -1.988 1.849 1.474; H -3.087 -0.151 0.038; H -1.858 -2.436 0.740; H -0.018 -1.855 2.593; H -0.088 0.781 3.047; C 0.988 1.532 -1.558; C 2.082 0.999 -0.831; C 2.183 -0.373 -1.136; C 1.160 -0.701 -2.049; C 0.415 0.475 -2.316; H 0.682 2.568 -1.576; H 2.735 1.550 -0.170; H 2.915 -1.058 -0.733; H 0.986 -1.676 -2.480; H -0.405 0.562 -3.012"}}, {"species": "nPr", "name": "propyl radical", "formula": "C3H7", "smiles": "[CH2]CC", "spin": "doublet", "⟨S²⟩_in_ωB97M-V": 0.753}], "run_times": ["search over shapes, conformers and spins, with the learned potential OrbMol-v2, 3 runs (10 to 31 atoms): 22 to 143 s each on 4 vCPUs (AMD EPYC, Intel Xeon).", "PBE0-D3(BJ) relaxations and vibrations, in the DFT code (31 atoms): 393 s on 16 vCPUs (AMD EPYC).", "single points in four functionals, with PBE0's charges and bond orders, in the DFT code (31 atoms): 223 s on 16 vCPUs (AMD EPYC).", "PBE0-D3(BJ) relaxations and vibrations, in the DFT code (21 atoms): 555 s on 8 vCPUs (AMD EPYC).", "single points in four functionals, with PBE0's charges and bond orders, in the DFT code (21 atoms): 391 s on 8 vCPUs (AMD EPYC).", "PBE0-D3(BJ) relaxations and vibrations, in the DFT code (10 atoms): 15 s on 4 vCPUs (AMD EPYC).", "single points in four functionals, with PBE0's charges and bond orders, in the DFT code (10 atoms): 35 s on 4 vCPUs (AMD EPYC).", "CCSD(T) in a triple-zeta basis, and MP2 in a quadruple-zeta one, in the DFT code, 2 runs (21 to 31 atoms): 89 to 139 s each on one H200.", "CCSD(T) in a triple-zeta basis, and MP2 in a quadruple-zeta one, in the DFT code (10 atoms): 22 s on 8 vCPUs (AMD EPYC).", "PBE0-D3(BJ) single points of the two unrelaxed fragments, in the DFT code (21 atoms): 33 s on 8 vCPUs (AMD EPYC)."]}